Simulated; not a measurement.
{"formula": "ZrNi2Pd", "space_group": "P4/mmm", "property": "Bader charges", "method": {"name": "r²SCAN, with Bader's analysis of the density", "program": "our DFT code", "known_error": "In our tests on over 100 crystals, our DFT code's and VASP's mean charges of an element differed by 0.01 e in the median, and by about 0.3 e at most, in perchlorates, where our DFT code's match a calculation with all the electrons."}, "notes": ["A Bader charge is not an oxidation state: in a salt it's usually smaller, and in an alloy it also counts how the atoms share the space.", "Our own script averages the atoms' charges, and gives any maximum of the density on a bond between two like atoms of a non-metal or metalloid to those atoms.", "Electrons between the atoms, as in an electride, count as an atom's unless the density has a maximum there."], "structure": {"cell": {"a": 3.87, "c": 3.725}, "sites": [["Zr", "1a", 0, 0, 0], ["Ni", "2e", 0, 0.5, 0.5], ["Pd", "1c", 0.5, 0.5, 0]], "relaxed_in": "r²SCAN", "starting_structure": "a calculated one from the Alexandria database"}, "values": {"mean_charges_e": {"Zr": 1.67, "Ni": -0.43, "Pd": -0.81}, "mean_basin_volumes_Å3": {"Zr": 12.2, "Ni": 13.2, "Pd": 17.1}}, "ground_state": {"method": "r²SCAN", "program": "our DFT code", "energy_above_hull_meV_per_atom": 74, "magnetic_order": "none"}, "run_times": {"this_property": ["Our DFT code, r²SCAN single point with Bader charges (4 atoms, 3,718 k-points): 22 s on 4 vCPUs (Intel Xeon)."]}}